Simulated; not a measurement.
{"formula": "HfTiO4", "space_group": "P-1", "property": "pair of antisites", "of": {"defect": "Hf and Ti on each other's sites", "charge": 0}, "method": {"name": "r²SCAN supercell, relaxed in a fixed cell", "program": "dft", "known_error": "It wasn't checked against measurement; in seven tests a larger cell changed it by up to 0.34 eV, and may change it by more where the two atoms aren't neighbours or leave their sites."}, "notes": ["Two nearby atoms of unlike elements, from among Hf and Ti, were exchanged in a supercell of 96 atoms that repeats every 10.7 Å, and all atoms were relaxed in the fixed cell.", "Only the neutral defect was calculated, though in a crystal with a gap a charged one may cost less.", "The values leave out spin–orbit coupling.", "The remaining notes are on the crystal's structure and ground state.", "In a wide-gap oxide of Ti, V, Nb, Ta, Mo or W, the gap in r²SCAN is typically 0 to 15% below the measured edge of absorption, by our tests."], "values": {"energy_to_exchange_two_nearby_atoms_eV": 0.64}, "structure": {"cell": {"a": 4.88, "b": 5.021, "c": 5.354, "alpha": 94.65, "beta": 92.22, "gamma": 94.22}, "sites": [["Hf", "2i", 0.0248, 0.2801, 0.2184], ["Ti", "2i", 0.473, 0.2427, 0.6911], ["O", "2i", 0.218, 0.0831, 0.8826], ["O", "2i", 0.2474, 0.5915, 0.0779], ["O", "2i", 0.2557, 0.524, 0.5628], ["O", "2i", 0.291, 0.0434, 0.3849]], "relaxed_in": "r²SCAN", "starting_structure": "an ordered model of a disordered alloy, made by putting other elements into a structure from the Materials Project or the Crystallography Open Database and relaxing it with the learned potential PET-OMat"}, "ground_state": {"method": "r²SCAN", "program": "dft", "energy_above_hull_meV_per_atom": 16, "magnetic_order": "none"}, "notes_on_the_results": {"notes": ["The cheapest pair is Hf–Ti (3.55 Å), whose exchange takes 0.64 eV.", "The mean distance to the atoms that were nearest to each site goes from 2.13 to 2.01 Å with Ti on Hf's site (6 O, which end at 1.86 to 2.23 Å) and from 1.93 to 2.06 Å with Hf on Ti's site (5 O, which end at 1.97 to 2.12 Å). The distances that shorten by 0.4 Å or more, to under 3.6 Å, are 1 Hf–O from 2.91 to 2.49 Å and 1 O–O from 3.57 to 3.11 Å.", "The crystal's gap in r²SCAN is 3.64 eV, and the swap leaves no level deep in it, and no free electrons or holes. Its empty levels lie down to about 0.2 eV under the conduction band.", "A learned potential (PET-OMat) gave DFT its first guesses, and found no other low minimum by pushing the atoms around this pair, leaving aside any in which it goes back. Also relaxed: Hf–Ti (3.29 Å), 0.02 eV higher; Hf–Ti (3.52 Å), 0.04 eV higher; Hf–Ti (3.77 Å), 0.12 eV higher; Hf–Ti (3.31 Å), 0.19 eV higher; Hf–Ti (3.64 Å), 0.21 eV higher."]}, "run_times": {"this_property": ["The learned potential PET-OMat, relaxations of a supercell with an antisite pair (96 atoms, 6 defect positions): 60 s on 16 vCPUs (Intel Xeon).", "r²SCAN relaxation in a fixed cell, 7 runs (96 atoms, 8 k-points): from 54 s (5 steps) to 83 s (7 steps) on 16 vCPUs (AMD EPYC), summing to 7.6 min.", "r²SCAN single point, 16 runs (96 atoms): from 67 s (8 k-points, spin-polarised) to 3.4 min (3×3×3 k-mesh) on 16 vCPUs (AMD EPYC), summing to 25 min.", "r²SCAN single point, 2 runs (12 atoms): 7 s (64 k-points) and 13 s (216 k-points) on 4 vCPUs (Intel Xeon 6975P-C).", "Together these used 9.1 vCPU-hours.", "Its runs, timed or not, include those on the perfect crystal."]}}